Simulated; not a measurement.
{"formula": "LaFeAl11", "space_group": "C2/m", "property": "electric field gradients and quadrupole couplings", "method": {"name": "r²SCAN", "program": "dft", "known_error": "In our tests on 74 crystals, none a known magnet or with a U, 83 quadrupole couplings lay typically 10% from the measured ones, but small ones can be far off, and in four salts with nearly degenerate d orbitals Fe's Mössbauer splittings were mostly 1.6 to 3 times too large."}, "notes": ["The gradients are for atoms at rest. Vzz is the tensor's principal value of largest size. A coupling is the size of eQVzz/h, for the isotope's tabulated quadrupole moment Q (Stone, IAEA, INDC(NDS)-0833, 2021). A site's number counts its element's sites in the structure's order.", "The gradients are those of the magnetic state, whose order, uneven filling of the orbitals or slight distortion can give a site a gradient or an asymmetry that the structure's symmetry forbids. Where it makes a site's atoms differ, the largest is given. An NQR line leaves out the hyperfine field of that order, which would split it.", "The remaining notes are on the crystal's structure and ground state.", "r²SCAN puts the magnetic metals Cr, Fe and Co too low in energy beside many of their compounds, so one that has been made can seem unstable, most of all where that element is among its competing phases.", "r²SCAN can give a metal moments that are too large, or that the real one lacks, and can choose the wrong order."], "caution": "Some of these results are doubtful; see the notes after them.", "structure": {"cell": {"a": 5.175, "b": 12.661, "c": 7.156, "beta": 110.07}, "sites": [["La", "2a", 0, 0, 0], ["Fe", "2d", 0, 0.5, 0.5], ["Al", "2c", 0, 0, 0.5], ["Al", "4e", 0.25, 0.25, 0], ["Al", "8j", 0.1089, 0.3905, 0.2345], ["Al", "8j", 0.1909, 0.1737, 0.3615]], "relaxed_in": "r²SCAN", "starting_structure": "a calculated one from the Alexandria database"}, "values": {"sites": {"La": {"Vzz_1e21_V_per_m2": -3.4, "asymmetry": 0.23, "isotope": "139La", "quadrupole_coupling_size_MHz": 16.9, "highest_NQR_line_MHz": 3.61}, "Fe": {"Vzz_1e21_V_per_m2": 1.43, "asymmetry": 0.33}, "Al1": {"Vzz_1e21_V_per_m2": -2.14, "asymmetry": 0.28, "Vzz_axis": "towards a neighbouring Fe", "isotope": "27Al", "quadrupole_coupling_size_MHz": 7.57, "highest_NQR_line_MHz": 2.24}, "Al2": {"Vzz_1e21_V_per_m2": 1.26, "asymmetry": 0.25, "Vzz_axis": "at 87° to its shortest bond (to Al)", "isotope": "27Al", "quadrupole_coupling_size_MHz": 4.45, "highest_NQR_line_MHz": 1.32}, "Al3": {"Vzz_1e21_V_per_m2": 1.83, "asymmetry": 0.76, "Vzz_axis": "at 85° to its shortest bond (to Fe)", "isotope": "27Al", "quadrupole_coupling_size_MHz": 6.48, "highest_NQR_line_MHz": 1.78}, "Al4": {"Vzz_1e21_V_per_m2": -1.51, "asymmetry": 0.89, "Vzz_axis": "at 39° to its shortest bond (to Al)", "isotope": "27Al", "quadrupole_coupling_size_MHz": 5.37, "highest_NQR_line_MHz": 1.45}}}, "ground_state": {"method": "r²SCAN", "program": "dft", "energy_above_hull_meV_per_atom": 31, "magnetic_order": "antiferromagnetic"}, "notes_on_the_results": {"notes": ["By Löwdin's projections, Al1's p orbital along the axis of Vzz holds 0.84 electrons, and the two across it 0.72 each on average; Al3's p orbital along the axis of Vzz holds 0.68 electrons, and the two across it 0.75 each on average; Al4's p orbital along the axis of Vzz holds 0.76 electrons, and the two across it 0.66 each on average. These counts move charge from anions to cations, so they compare only between sites with like neighbours, and to about 0.03 electron. In our tests an imbalance of under 0.2 electron followed the gradient poorly.", "At La and Fe, a coarser mesh of k-points may change the gradient by up to a quarter, or by 0.04 × 10²¹ V/m² where it is small.", "Where the asymmetry is near 1, Vzz's sign and axis say little."]}, "run_times": {"this_property": ["r²SCAN single point with electric field gradients, 2 runs (26 atoms, spin-polarised): 28 s (120 k-points) and 52 s (224 k-points) on 16 vCPUs (AMD EPYC).", "r²SCAN single point (26 atoms, 216 k-points, spin-polarised): 67 s on 16 vCPUs (AMD EPYC).", "Together these used 39 vCPU-minutes."]}}